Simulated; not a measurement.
{"formula": "Hg4Te2SeS", "space_group": "I-42m", "property": "electric field gradients and quadrupole couplings", "method": {"name": "r²SCAN+rVV10", "program": "dft", "known_error": "These runs use's own PAW data, which differ from the ground state's."}, "notes": ["The gradients are for atoms at rest. Vzz is the tensor's principal value of largest size. A coupling is the size of eQVzz/h, for the isotope's tabulated quadrupole moment Q (Stone, IAEA, INDC(NDS)-0833, 2021).", "Spin–orbit coupling is left out, which can move the gradients at and beside Hg and Te. In our tests it moved some heavy elements' by next to nothing, and Bi's in Bi₂Se₃ by over half.", "We haven't compared a gradient at Hg with measurement, so the known error doesn't cover it."], "caution": "Some of these results are doubtful; see the notes after them.", "values": {"sites": {"Hg": {"Vzz_1e21_V_per_m2": -2.58, "asymmetry": 0.92, "Vzz_axis": "towards a neighbouring S", "isotope": "201Hg", "quadrupole_coupling_size_MHz": 24.2, "highest_NQR_line_MHz": 13.7}, "Te": {"Vzz_1e21_V_per_m2": 7.86, "asymmetry": 0.0}, "Se": {"Vzz_1e21_V_per_m2": -7.25, "asymmetry": 0.0}, "S": {"Vzz_1e21_V_per_m2": -2.3, "asymmetry": 0.0, "isotope": "33S", "quadrupole_coupling_size_MHz": 3.85, "highest_NQR_line_MHz": 1.93}}}, "structure": {"cell": {"a": 6.289, "c": 12.491}, "sites": [["Hg", "8i", 0.2425, 0.2425, 0.386], ["Te", "4d", 0, 0.5, 0.25], ["Se", "2a", 0, 0, 0], ["S", "2b", 0, 0, 0.5]], "relaxed_in": "r²SCAN+rVV10", "starting_structure": "a calculated one from the Alexandria database"}, "ground_state": {"method": "r²SCAN+rVV10", "program": "dft", "energy_above_hull_meV_per_atom": 37, "magnetic_order": "none"}, "notes_on_the_results": {"notes": ["At Te, Se and S, a coarser mesh of k-points may change the gradient by up to a quarter, or by 0.04 × 10²¹ V/m² where it is small.", "Where the asymmetry is near 1, Vzz's sign and axis say little.", "The remaining notes are on the crystal's structure and ground state.", "The ground state's bands, in r²SCAN+rVV10, touch or overlap only slightly, and that functional can close a real gap."]}, "run_times": {"this_property": ["r²SCAN+rVV10 single point with electric field gradients (8 atoms, 1,600 k-points): 2.1 min on 4 vCPUs (Intel Xeon).", "r²SCAN+rVV10 single point with electric field gradients on a coarser k-mesh as a check (8 atoms, 800 k-points): 1.9 min on 4 vCPUs (Intel Xeon).", "Together these used 16 vCPU-minutes."]}}